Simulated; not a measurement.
{"formula": "Ba3Au4Sn2", "space_group": "C2/m", "property": "Bader charges", "method": {"name": "r²SCAN, with Bader's analysis of the density", "program": "our DFT code", "known_error": "In our tests on over 100 crystals, our DFT code's and VASP's mean charges of an element differed by 0.01 e in the median, and by about 0.3 e at most, in perchlorates, where our DFT code's match a calculation with all the electrons."}, "notes": ["Sites are numbered by element in the order of the structure's list, and are given only where an element's atoms differ by 0.05 e or more.", "A Bader charge is not an oxidation state: in a salt it's usually smaller, and in an alloy it also counts how the atoms share the space.", "Our own script averages the atoms' charges, and gives any maximum of the density on a bond between two like atoms of a non-metal or metalloid to those atoms.", "Electrons between the atoms, as in an electride, count as an atom's unless the density has a maximum there.", "The values leave out spin–orbit coupling."], "caution": "The crystal's structure or ground state is in some doubt; see the notes after the results.", "values": {"mean_charges_e": {"Ba": 1.34, "Au": -0.86, "Sn": -0.3}, "charges_of_unlike_sites_e": {"Au1": -0.91, "Au2": -0.8}, "mean_basin_volumes_Å3": {"Ba": 28.3, "Au": 31.9, "Sn": 32.8}}, "structure": {"cell": {"a": 12.547, "b": 4.769, "c": 9.484, "beta": 101.62}, "sites": [["Ba", "2a", 0, 0, 0], ["Ba", "4i", 0.3323, 0, 0.3265], ["Au", "4i", 0.0545, 0, 0.3878], ["Au", "4i", 0.28, 0, 0.9399], ["Sn", "4i", 0.3914, 0, 0.7165]], "relaxed_in": "r²SCAN", "starting_structure": "a calculated one from the Alexandria database"}, "ground_state": {"method": "r²SCAN", "program": "our DFT code", "energy_above_hull_meV_per_atom": 59, "magnetic_order": "ferromagnetic", "kind_of_order_is_decided_in_this_method": false}, "notes_on_the_results": {"notes": ["The remaining notes are on the crystal's structure and ground state.", "DFT often gives a metal weak moments that the real one lacks, so this one's may not be real."]}, "run_times": {"this_property": ["Our DFT code, r²SCAN single point with Bader charges (9 atoms, 384 k-points, spin-polarised): 70 s on 16 vCPUs (AMD EPYC)."]}}